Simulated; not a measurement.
{"formula": "Mg2SiO4", "space_group": "Pnma", "property": "an insulator's quasiparticle gap, as photoemission measures it", "method": {"name": "G₀W₀, starting from the crystal as relaxed in r²SCAN", "program": "dft", "settings": {"start": "r²SCAN"}, "as_run": ["G₀W₀ from r²SCAN, by the DFT code, on the structure that r²SCAN relaxed in the DFT code, with the screening's full dependence on frequency and without spin–orbit coupling or phonons."], "by_quantity": ["band gap, least direct gap: G₀W₀ from r²SCAN"], "in_general": "One step of many-body perturbation theory corrects a starting functional's band edges for screened exchange and correlation. Excitons, phonons and spin–orbit coupling, which usually lower absorption edges, are left out. Started from r²SCAN it averaged 0.1 eV above 24 simple solids' measured gaps, and started from HSE06 0.3, scattering by 0.2. From r²SCAN, shallow filled d levels left gaps too narrow, by 1.4 eV in CuCl and 0.5 in ZnO, probably partly because our basis is incomplete. The DFT code calculates the quasiparticle levels. Our own scripts extrapolate them in plane waves and k-points, interpolate the corrections onto the crystal's denser bands, and for heavy atoms may estimate spin–orbit coupling from its effect in r²SCAN.", "caveats": ["Leaving out phonons usually makes such a gap too wide, but G₀W₀ itself can fall short here, and the two errors then partly cancel: against measured gaps with the phonons' narrowing removed, G₀W₀ from r²SCAN was 0.3 eV too narrow in MgO and 0.9 in LiF."]}, "notes": ["G₀W₀ from r²SCAN, by the DFT code, on the structure that r²SCAN relaxed in the DFT code, with the screening's full dependence on frequency and without spin–orbit coupling or phonons.", "Leaving out phonons usually makes such a gap too wide, but G₀W₀ itself can fall short here, and the two errors then partly cancel: against measured gaps with the phonons' narrowing removed, G₀W₀ from r²SCAN was 0.3 eV too narrow in MgO and 0.9 in LiF."], "values": {"band_gap_by_G₀W₀_from_r²SCAN_in_eV": 8.39, "least_direct_gap_by_G₀W₀_from_r²SCAN_in_eV": 8.39, "excess_of_the_least_direct_gap_over_the_band_gap_by_G₀W₀_from_r²SCAN_in_eV": 0}, "structure": {"cell": {"a": 10.183, "b": 5.974, "c": 4.752}, "sites": [["Mg", "4a", 0, 0, 0], ["Mg", "4c", 0.2233, 0.25, 0.4911], ["Si", "4c", 0.4062, 0.25, 0.9259], ["O", "4c", 0.0535, 0.25, 0.722], ["O", "4c", 0.4084, 0.25, 0.266], ["O", "8d", 0.163, 0.5326, 0.2765]], "relaxed_in": "r²SCAN", "starting_structure": "a measured one from the Crystallography Open Database"}, "notes_on_the_results": {"notes": ["Band gap by G₀W₀: 8.39 eV, direct, at Γ.", "In r²SCAN, G₀W₀'s two edge states lie 5.66 eV apart. With bare exact exchange in place of r²SCAN's exchange and correlation they would lie 15.4 eV apart, so screening takes back 7.0 eV. The quasiparticles' weights Z are 0.81 at the top and 0.87 at the bottom.", "Convergence: 24 k-points, with the screening and the empty bands cut off at 100 eV, give an unconverged 7.77 eV. Extrapolating the mesh, from 8 and 24 points, changes that by −0.01 eV. Extrapolating the basis, by runs with harder PAW files and cutoffs of up to 260 eV on a coarser mesh, and by a remainder that is fitted to higher cutoffs in small cells, changes it by +0.63 eV. The numerical error is about ±0.09 eV, mostly from the basis."], "on_the_method": {"caveats": ["The numerical error is about ±0.09 eV, mostly from the basis."], "uncertainty_of_the_calculation": {"band gap": "0.09 eV"}}}, "run_times": {"this_calculation": ["G₀W₀@r²SCAN quasiparticle energies with their ground state, 4 runs (28 atoms): from 76 s (2 k-points, 753 bands, 100 eV screening cutoff) to 7.3 min (2 k-points, 1,487 bands, 165 eV screening cutoff) on 4 vCPUs (Intel Xeon), summing to 18 min.", "G₀W₀@r²SCAN quasiparticle energies with their ground state, 2 runs (28 atoms): 4.2 min (24 k-points, 753 bands, 100 eV screening cutoff) and 7.6 min (2 k-points, 2,848 bands, 260 eV screening cutoff) on 16 vCPUs (AMD EPYC).", "r²SCAN single point with band energies (28 atoms, 36 k-points, bands at 7 k-points): 15 s on 4 vCPUs (Intel Xeon).", "Together these used 4.4 vCPU-hours."]}}